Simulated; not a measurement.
{"formula": "LaCrRuO6", "space_group": "P-1", "property": "dielectric response", "method": {"name": "r²SCAN+U (U = 1 eV on Cr) finite displacements for the vibrations and the Born charges, by forces and Berry phases, and HSE06 perturbation theory for the electronic permittivity, at 0 K, in its magnetic order", "program": "dft", "known_error": "In our tests of this method on magnetic insulators in which HSE06 gave a value, most of them with a U, the electronic permittivity was typically 5% from the measured one (12 crystals, whose mean errors reached 10%), and the static one typically 7% (15, many measured at room temperature, whose mean errors reached 21%), but no tested crystal had a moment on a 4d or 5d metal."}, "notes": ["Perturbation theory here doesn't take r²SCAN with spin, so the electronic permittivity is HSE06's, on the same structure.", "The indices and the reflectance, at normal incidence, hold well below the gap and above the vibrations, and the polarisability is by Clausius and Mossotti's relation. A single permittivity is a mean over directions, and the single index and the reflectance follow from the mean electronic permittivity. The principal indices are listed lowest first, and the birefringence is their spread.", "Tensors have x along a and y in the plane of a and b, and a Born tensor is that of the atom at its site's listed position, with a row for each direction of the field. An element's sites are numbered in the structure's order.", "The listed frequencies are harmonic, at Γ and transverse, with each degenerate set given once. Stability away from Γ wasn't calculated.", "The remaining notes are on the crystal's structure and ground state.", "r²SCAN+U can choose the wrong magnetic order, or give one to a crystal that really has none.", "With a U, an order of the d orbitals can distort a crystal far more than it really does."], "caution": "Some of these results are doubtful; see the notes after them.", "values": {"static_permittivity": 23.4, "electronic_permittivity": 5.74, "ionic_permittivity": 17.6, "refractive_index": 2.4, "principal_refractive_indices": [2.076, 2.512, 2.573], "birefringence": 0.497, "reflectance_below_the_gap": 0.169, "electronic_polarisability_Å3_per_formula_unit": 17.1, "static_permittivity_tensor": [[26.2, 0.4, 2.4], [0.4, 25.1, 4.1], [2.4, 4.1, 18.8]], "electronic_permittivity_tensor": [[6.48, -0.19, 0.21], [-0.19, 6.35, 0.38], [0.21, 0.38, 4.41]], "born_charges_e": [{"site": "La1", "mean": 4.88, "tensor": [[4.55, 0.38, 0.46], [-0.32, 3.87, 0.56], [-0.2, 0.12, 6.21]]}, {"site": "La2", "mean": 4.91, "tensor": [[4.13, -0.79, 0.31], [-0.07, 4.33, 0.7], [0.24, -0.09, 6.27]]}, {"site": "Cr", "mean": 4.47, "tensor": [[5.3, 0.2, 0.61], [0.94, 5.81, 0.81], [0.31, 0.51, 2.28]]}, {"site": "Ru", "mean": 5.56, "tensor": [[6.71, 0.18, 0.03], [-0.47, 6.5, 0.06], [0.27, 0.45, 3.47]]}, {"site": "O1", "mean": -2.5, "tensor": [[-3.14, -0.24, -1.14], [-0.84, -2.17, 0.58], [-0.98, 0.84, -2.17]]}, {"site": "O2", "mean": -2.62, "tensor": [[-3.18, -1.09, -0.6], [-1.76, -2.83, 0.55], [-0.58, 0.76, -1.85]]}, {"site": "O3", "mean": -2.51, "tensor": [[-2.93, 0.77, -0.09], [0.84, -2.61, -0.98], [-0.41, -1.14, -2.01]]}, {"site": "O4", "mean": -2.55, "tensor": [[-3.37, 0.59, -1.07], [1.25, -2.3, -0.69], [-0.71, -0.88, -1.99]]}, {"site": "O5", "mean": -2.57, "tensor": [[-2.11, 0.01, 1.08], [0.1, -3.55, -0.19], [1.14, -0.5, -2.06]]}, {"site": "O6", "mean": -2.16, "tensor": [[-1.62, -0.22, 0.78], [0.14, -2.96, -0.76], [0.94, -0.06, -1.91]]}], "infrared_active_frequencies_cm-1": [84, 87, 112, 118, 120, 172, 178, 197, 206, 252, 283, 296, 309, 354, 367, 408, 448, 462, 476, 484, 515, 548, 564, 568, 581, 630, 686], "permittivity_that_each_adds": [0.04, 0.03, 3.43, 3.0, 2.05, 0.7, 0.24, 0.02, 0.03, 0.73, 0.01, 0.52, 0.42, 0.13, 0.09, 2.12, 0.73, 1.45, 0.58, 0.25, 0.03, 0.02, 0.28, 0.28, 0.39, 0.01, 0.02], "other_optical_frequencies_cm-1": [84, 85, 128, 187, 222, 230, 290, 312, 314, 324, 358, 371, 428, 462, 475, 484, 487, 529, 562, 584, 593, 638, 699, 711], "highest_polar_longitudinal_frequency_cm-1": 744}, "structure": {"cell": {"a": 5.066, "b": 5.084, "c": 10.365, "alpha": 90.19, "beta": 90.73, "gamma": 119.14}, "sites": [["La", "1a", 0, 0, 0], ["La", "1b", 0, 0, 0.5], ["Cr", "2i", 0.3308, 0.6723, 0.2507], ["Ru", "2i", 0.3314, 0.6711, 0.7502], ["O", "2i", 0.0062, 0.3729, 0.3544], ["O", "2i", 0.0085, 0.6226, 0.147], ["O", "2i", 0.3673, 0.3684, 0.65], ["O", "2i", 0.3704, 0.3721, 0.1491], ["O", "2i", 0.3726, 0.0033, 0.8556], ["O", "2i", 0.3779, 0.9903, 0.3533]], "relaxed_in": "r²SCAN+U (U = 1 eV on Cr)", "starting_structure": "a calculated one from the Open Quantum Materials Database"}, "ground_state": {"method": "r²SCAN+U", "program": "dft", "energy_above_hull_meV_per_atom": 31, "magnetic_order": "antiferromagnetic", "kind_of_order_is_decided_in_this_method": false}, "notes_on_the_results": {"notes": ["Of the 17.6 that the ions add to the mean permittivity, 3.43 comes from the vibration at 112 cm⁻¹ (kinetic energy 64% La, 18% O and 13% Ru), 3.00 from that at 118 cm⁻¹ (58% La, 26% O and 10% Ru) and 2.12 from that at 408 cm⁻¹ (82% O and 12% Ru). The polar vibrations' mean frequency, weighted by what each adds and taken over inverse squares, is 157 cm⁻¹.", "The lowest optical vibration's kinetic energy is 97% La, and the highest one's 76% O, 12% Cr and 12% Ru.", "Where the gap without exact exchange is narrow or closed, as it is here, HSE06's electronic permittivity can be far off.", "Whether it has a gap depends on its magnetic state, since it is a metal in at least one other that was tried.", "The structure's symmetry forbids piezoelectricity.", "For comparison, the crystal was relaxed again and calculated wholly in PBEsol, with a U of 2.8 eV on Cr and 3.5 eV on Ru. Its volume there is 1.4% smaller. Its gap on the k-mesh is then 0.69 eV. That gives a mean electronic permittivity of 8.40 and a static one of 25.9, with the lowest vibration at 84 cm⁻¹. That relaxation, and any run in PBEsol with phonons or Berry phases, count in this record's times, but not in its values.", "The remaining notes are on the crystal's structure and ground state.", "The crystal's structure is within 0.1 Å of space group C2/c.", "The crystal's relaxation began in space group P-31c with 18 atoms in the primitive cell, and didn't keep that symmetry.", "The magnetic order is undecided, since the states that were compared may fill their orbitals differently.", "The crystal has moments on Ru, which has no U, and in our tests on such compounds the gap in r²SCAN+U was typically a third of HSE06's.", "The ground state leaves out spin–orbit coupling, which is strong on Ru, and can change or remove the moments, and with them the order and any gap."]}, "run_times": {"this_property": ["r²SCAN+U finite-difference Γ-point phonons with their ground state (36 atoms, 96 k-points, spin-polarised): 4.2 h on 16 vCPUs (Intel Xeon).", "r²SCAN+U single point with Berry-phase polarisation, 55 runs (36 atoms, 160 k-points, spin-polarised): 3.1 to 9.7 min each on 16 vCPUs, summing to 5.0 h.", "HSE06 single point (36 atoms, 24 k-points, spin-polarised): 39 min on 16 vCPUs (Intel Xeon).", "HSE06 DFPT permittivity and Born charges with their ground state (36 atoms, 24 k-points, further k-points of its own for the field's response, spin-polarised): 44 min on 32 vCPUs (Intel Xeon).", "PBEsol+U single point, 4 runs (36 atoms, spin-polarised): from 19 s (24 k-points) to 91 s (128 k-points) on 16 vCPUs (Intel Xeon), summing to 3.4 min.", "PBEsol+U search for the lowest filling of the orbitals (36 atoms, 12 k-points, spin-polarised, light settings): 6.9 min on 4 vCPUs (Intel Xeon).", "PBEsol+U relaxation (36 atoms, 54 k-points, spin-polarised, 9 steps): 2.2 min on 16 vCPUs (Intel Xeon).", "PBEsol+U single point with band energies, 3 runs (36 atoms, 96 k-points, spin-polarised): from 62 s (bands at 15 k-points) to 4.9 min (bands at 185 k-points) on 16 vCPUs (Intel Xeon), summing to 7.7 min.", "PBEsol+U DFPT Γ-point phonons, permittivity and Born charges with their ground state (36 atoms, 96 k-points, further k-points of its own for the field's response, spin-polarised): 94 min on 16 vCPUs (Intel Xeon).", "Together these used 210 vCPU-hours."]}}